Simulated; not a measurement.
{"formula": "Ca2NiSn6", "space_group": "Amm2", "property": "electric field gradients and quadrupole couplings", "method": {"name": "r²SCAN", "program": "our DFT code", "known_error": "In our tests on 74 crystals, 83 quadrupole couplings of various elements lay typically 10% from the measured ones, and within 25% four times in five, though small ones can be far off."}, "notes": ["The gradients are for atoms at rest. Vzz is the tensor's principal value of largest size. A coupling is the size of eQVzz/h, for the isotope's tabulated quadrupole moment Q (Stone, IAEA, INDC(NDS)-0833, 2021). A site's number counts its element's sites in the structure's order.", "Spin–orbit coupling is left out, which can move the gradients at and beside Sn. In our tests it moved some heavy elements' by next to nothing, and Bi's in Bi₂Se₃ by over half.", "The gradient at Ni is less sure than the known error says. In our repeats of gradients over 0.3 × 10²¹ V/m² that passed our other checks, our DFT code's and VASP's sizes differed by over a quarter at 17 of 48 sites of Ni and 12 of 44 of Ir, against 4% of all others.", "The remaining notes are on the crystal's structure and ground state.", "r²SCAN puts grey tin, the reference for Sn, about 0.1 eV per atom too far below white tin, the metal (against the real difference in Mehl et al., arXiv:2010.07168). So a metal's formation energy can be about 0.1 eV too high for each Sn atom, as our fit to measured intermetallics also finds, with a wide scatter. That changes its energy above the hull only where elemental Sn is a competing phase."], "values": {"sites": {"Ca1": {"Vzz_1e21_V_per_m2": 0.77, "asymmetry": 0.77, "Vzz_axis": "along c", "isotope": "43Ca", "quadrupole_coupling_size_MHz": 0.763, "highest_NQR_line_MHz": 0.153}, "Ca2": {"Vzz_1e21_V_per_m2": -0.68, "asymmetry": 0.23, "Vzz_axis": "along b", "isotope": "43Ca", "quadrupole_coupling_size_MHz": 0.669, "highest_NQR_line_MHz": 0.143}, "Ni": {"Vzz_1e21_V_per_m2": -3.03, "asymmetry": 0.2, "isotope": "61Ni", "quadrupole_coupling_size_MHz": 11.9, "highest_NQR_line_MHz": 5.97}, "Sn1": {"Vzz_1e21_V_per_m2": 16.7, "asymmetry": 0.16}, "Sn2": {"Vzz_1e21_V_per_m2": -10.9, "asymmetry": 0.38}, "Sn3": {"Vzz_1e21_V_per_m2": 16.4, "asymmetry": 0.01}, "Sn4": {"Vzz_1e21_V_per_m2": -9.9, "asymmetry": 0.64}, "Sn5": {"Vzz_1e21_V_per_m2": -6.01, "asymmetry": 0.44}, "Sn6": {"Vzz_1e21_V_per_m2": -7.73, "asymmetry": 0.14}}}, "structure": {"cell": {"a": 4.456, "b": 4.415, "c": 23.9}, "sites": [["Ca", "2a", 0, 0, 0], ["Ca", "2a", 0, 0, 0.3387], ["Ni", "2b", 0.5, 0, 0.5576], ["Sn", "2a", 0, 0, 0.6097], ["Sn", "2a", 0, 0, 0.7307], ["Sn", "2b", 0.5, 0, 0.1102], ["Sn", "2b", 0.5, 0, 0.2319], ["Sn", "2b", 0.5, 0, 0.454], ["Sn", "2b", 0.5, 0, 0.8785]], "relaxed_in": "r²SCAN", "starting_structure": "a calculated one from the Alexandria database"}, "ground_state": {"method": "r²SCAN", "program": "our DFT code", "energy_above_hull_meV_per_atom": 42, "magnetic_order": "none"}, "notes_on_the_results": {"notes": ["At Ni, Sn1, Sn2, Sn3, Sn4, Sn5 and Sn6, a coarser mesh of k-points may change the gradient by up to a quarter, or by 0.04 × 10²¹ V/m² where it is small."]}, "run_times": {"this_property": ["Our DFT code, r²SCAN single point with electric field gradients, 2 runs (9 atoms): 23 s (800 k-points) and 50 s (1,760 k-points) on 16 vCPUs (AMD EPYC)."]}}